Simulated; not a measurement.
{"formula": "CrZr2Se4", "space_group": "C2/m", "property": "magnetic ground state among collinear orders", "method": {"name": "r²SCAN", "program": "dft", "known_error": "On metals of V to Ni other than oxides and halides in our tests, it told rightly whether a magnet has a net moment or is an antiferromagnet in 82 of 96, made strong magnets' net moments 14% too large on average, and gave moments to 13 of 22 that have no magnetic order. Its competing phases and elements may have used any of our builds. Put on one zero, their energies agreed within 0.13 meV per atom in nine of ten, but about one magnetic run in fifty ended in another state."}, "notes": ["The moments are spins alone, and a site's is that within a sphere whose radius is about 0.4 of its atom's shortest bond.", "A label such as Se2 counts that element's sites, in the structure's order.", "Plain r²SCAN's moments in the antiferromagnetic metals that we tested were about right where the measured ones are large, but 1 to 2 μB too high where those are about 2 μB or less. Plain r²SCAN also gives moments, small or large, to many metals that have no magnetic order.", "Without a U, r²SCAN can turn an insulating sulfide or selenide with moments into a metal, as r²SCAN did GaV₄S₈ in our tests, though most such metals had no gap in HSE06 either.", "r²SCAN puts the magnetic metals Cr, Fe and Co too low in energy beside many of their compounds, so this crystal's energy above the hull may be too high."], "caution": "Some of these results are doubtful; see the notes after them.", "structure": {"cell": {"a": 14.355, "b": 3.745, "c": 6.473, "beta": 117}, "sites": [["Cr", "2a", 0, 0, 0], ["Zr", "4i", 0.2547, 0, 0.262], ["Se", "4i", 0.1188, 0, 0.4473], ["Se", "4i", 0.3771, 0, 0.0418]], "relaxed_in": "r²SCAN", "starting_structure": "a calculated one from the Alexandria database"}, "values": {"magnetic_order": "antiferromagnetic", "kind_of_order_is_decided_in_this_method": true, "net_moment_μB_per_formula_unit": 0.0, "site_moments_μB": {"Cr": [3.57, -3.57], "Zr": [0.07, -0.07], "Se2": [0.03, -0.03]}, "list_of_orders": [{"order": "the ground state's order (spins opposed in none of the Cr–Cr pairs at 3.74 Å, none at 6.49 Å and all at 7.40 Å)", "energy_meV_per_magnetic_atom": -30}, {"order": "spins opposed in none of the Cr–Cr pairs at 3.74 Å, all at 6.49 Å and half at 7.40 Å", "energy_meV_per_magnetic_atom": -14.8}, {"order": "parallel spins", "energy_meV_per_magnetic_atom": 0}, {"order": "spins opposed in half of the Cr–Cr pairs at 3.74 Å, half at 6.49 Å and half at 7.40 Å", "energy_meV_per_magnetic_atom": 3.1}, {"order": "spins opposed in all of the Cr–Cr pairs at 3.74 Å, all at 6.49 Å and half at 7.40 Å", "energy_meV_per_magnetic_atom": 16.8}]}, "ground_state": {"method": "r²SCAN", "program": "dft", "energy_above_hull_meV_per_atom": 12}, "notes_on_the_results": {"notes": ["By their coarse meshes of k-points, the list's energies can be several meV off.", "Spins are parallel out to 6.47 Å, and opposed in all of the Cr–Cr pairs at 7.40 Å and in all at 7.42 Å. The spins form alternating (100) layers, 6.4 Å apart.", "This is the lowest state found from seven collinear starts. The list's distances and energies, per Cr, are from rougher runs with fewer k-points, on the structure relaxed from parallel spins. With the two compared states relaxed and with the full k-points, this state lies 37 meV per Cr below parallel spins. The list leaves out further states, from +12.3 up."]}}